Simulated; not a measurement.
{"formula": "Sr0.371Ba0.629O2", "space_group": "I4/mmm", "property": "random alloy", "of": {"alloy": "Sr1-xBaxO2", "x": 0.629}, "method": {"name": "r²SCAN on a special quasirandom cell of 105 atoms, at 0 K and without the entropy of mixing; the gap is HSE06's without spin–orbit coupling, self-consistent on one k-point, plus what a dense mesh adds in the end members, and with degenerate band edges averaged", "program": "The DFT code, and icet 4.0 for the arrangement", "known_error": "In our tests on crystals other than halides to which it gave 4 to 6 eV, HSE06 missed 14 measured band gaps by 0.4 eV on average, nearly always too narrow, and 28 edges of absorption by as much, either way; in 15 alloys, mostly of tetrahedral semiconductors, its bowing was 0.2 eV off on average."}, "notes": ["The distances are means over each shared site's 10 nearest atoms.", "The formation energy is relative to bcc Ba, fcc Sr (ferromagnetic in r²SCAN, unlike the real metal; the moments lower that metal by about 8 meV per Sr atom) and O₂ molecules.", "Coordinates of k are in the reciprocal axes of the conventional cell."], "caution": "Some of these results are doubtful; see the notes after them.", "values": {"band_gap_eV": 4.27, "band_gap_with_spin_orbit_eV": 4.26, "gap_type": "direct", "valence_top_at": "zone-boundary point k = (0, 0, 1)", "conduction_bottom_at": "zone-boundary point k = (0, 0, 1)", "bowing_at_this_x_eV": -0.56, "end_members_gaps_in_this_structure_eV": {"SrO2": 4.68, "BaO2": 3.82}, "mixing_energy_meV_per_atom": 10.4, "interaction_parameter_eV_per_shared_site": 0.134, "formation_energy_eV_per_atom": -2.077, "density_g_per_cm3": 5.3, "volume_Å3_per_atom": 15.76, "volume_above_vegards_law_percent": 1.2, "mean_nearest_neighbour_distances_Å": {"Sr–O": 2.68, "Ba–O": 2.76}}, "structure": {"cell": {"a": 3.745, "c": 6.74}, "sites": [[{"Sr": 0.371, "Ba": 0.629}, "2a", 0, 0, 0], ["O", "4e", 0, 0, 0.3926]], "relaxed_in": "r²SCAN", "starting_structure": "one between the relaxed SrO2 and BaO2, both begun in the structure of SrO2, which is a measured one from the Crystallography Open Database"}, "ground_state": {"method": "r²SCAN", "program": "dft", "energy_above_hull_meV_per_atom": 14}, "notes_on_the_results": {"notes": ["The gap lies 0.1 eV above the line between the end members', and may be too wide by about as much, since so small a cell lacks the larger clusters that would narrow it. The bowing is in the same doubt.", "Among measured and predicted phases the hull is of BaO2 (I4/mmm) and SrO2 (C2/c), and lies 4 meV per atom below the end members in this structure, from which the mixing energy is taken.", "The structure is the supercell's average, in SrO2's symmetry, and the atoms lie up to 0.48 Å from its sites. A learned potential took the relaxation's first steps, and DFT finished it.", "The SrO₂ on the hull lies 9 meV per atom below a measured form, which is in space group I4/mmm (COD 1010114)."]}, "run_times": {"this_property": ["r²SCAN single point, 2 runs (3 atoms): 4 s (200 k-points, spin-polarised) and 4 s (864 k-points) on 4 vCPUs (Intel Xeon 6975P-C).", "r²SCAN relaxation (3 atoms, 200 k-points, 6 steps): 3 s on 4 vCPUs (AMD EPYC 9R45).", "r²SCAN single point with band energies, 2 runs (3 atoms, 200 k-points): 4 s (bands at 10 k-points) and 5 s (bands at 114 k-points) on 4 vCPUs (AMD EPYC).", "The learned potential PET-MAD, first guess at the structure, which DFT may not use (3 atoms): 11 s on 4 vCPUs (AMD EPYC).", "r²SCAN single point, 4 runs (3 atoms): from 5 s to 7 s (both of those: 280 k-points) on 4 vCPUs (AMD EPYC), summing to 24 s.", "r²SCAN relaxation (3 atoms, 200 k-points, 5 steps): 7 s on 4 vCPUs (AMD EPYC).", "r²SCAN relaxation (105 atoms, 2×2×2 k-mesh, 5 steps): 58 s on 16 vCPUs (AMD EPYC).", "r²SCAN single point with band energies, 4 runs (3 atoms): from 4 s (35 k-points, bands at 3 k-points) to 6 s (200 k-points, bands at 105 k-points) on 4 vCPUs (AMD EPYC), summing to 20 s.", "r²SCAN single point with band energies (105 atoms, 1 k-point, bands at 9 k-points): 63 s on 16 vCPUs (AMD EPYC).", "The learned potential PET-MAD, relaxations of the shaken end members, with the choice of their supercell (105 atoms): 67 s on 4 vCPUs (AMD EPYC).", "HSE06 single point with band energies, 4 runs (3 atoms, bands at 3 k-points): from 5 s (128 k-points) to 6 s (35 k-points) on 16 vCPUs (AMD EPYC), summing to 21 s.", "icet and the learned potential PET-MAD, search for a special quasirandom structure, and its relaxation to start DFT from (105 atoms): 2.4 min on 4 vCPUs (AMD EPYC).", "r²SCAN+SOC single point with band energies, 2 runs (3 atoms, 35 k-points, bands at 3 k-points): 5 to 7 s each on 4 vCPUs (AMD EPYC).", "HSE06 single point with unfolded bands (105 atoms, 1 k-point, bands at 2 k-points): 14 min on 16 vCPUs (AMD EPYC).", "Together these used 4.7 vCPU-hours.", "Its runs, timed or not, include those on its pure end members."]}}